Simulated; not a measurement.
{"formula": "Hg3HfO2F6", "space_group": "R-3m", "property": "spin–orbit splittings at the band edges", "method": {"name": "r²SCAN with spin–orbit coupling", "program": "dft", "known_error": "In our tests on 11 semiconductors with no atom heavier than tellurium, r²SCAN's split-off energies were typically 5% under the measured ones (in Carrier and Wei, arXiv:cond-mat/0403409), while its gaps are usually too narrow, and its spin splittings have had only one test against measurement (Sakano et al., arXiv:1205.3005)."}, "notes": ["The bands, and so the gap, were made self-consistent with spin–orbit coupling, with no atom moved.", "The crystal has an inversion, which with time reversal keeps every level twofold, so no band's spins are split.", "Coordinates of k are in the reciprocal axes of the conventional cell.", "The remaining notes are on the crystal's structure and ground state.", "The gap of a halide in r²SCAN+rVV10 is typically 25 to 35% too narrow, by our tests."], "values": {"r²SCAN_gap_without_the_coupling_eV": 1.18, "r²SCAN_gap_with_the_coupling_eV": 1.17, "valence_top_at": "near k = (0, 0, 0.67)", "conduction_bottom_at": "Γ", "valence_spin_splitting_meV": 0, "valence_spin_splitting_coefficient_α_eV_Å": 0, "conduction_spin_splitting_meV": 0, "conduction_spin_splitting_coefficient_α_eV_Å": 0}, "structure": {"cell": {"a": 7.277, "c": 11.59}, "sites": [["Hg", "9d", 0.5, 0, 0.5], ["Hf", "3b", 0, 0, 0.5], ["O", "6c", 0, 0, 0.1777], ["F", "18h", 0.1288, 0.8712, 0.6001]], "relaxed_in": "r²SCAN+rVV10", "starting_structure": "a calculated one, made by putting other elements into a structure from the Materials Project or the Crystallography Open Database and relaxing it with the learned potential PET-OMat"}, "ground_state": {"method": "r²SCAN+rVV10", "program": "dft", "energy_above_hull_meV_per_atom": 16, "magnetic_order": "none"}, "notes_on_the_results": {"notes": ["Without the coupling, neither edge is a threefold level that lies clear of the other bands, so no split-off energy is given.", "The remaining notes are on the crystal's structure and ground state.", "The crystal lies 16 meV per atom above another structure of this formula, one built by analogy with a form of Hg₃TiO₂F₆, in space group P-3m1."]}, "run_times": {"this_property": ["r²SCAN single point, 2 runs (12 atoms): 6 s (50 k-points) and 6 s (200 k-points) on 4 vCPUs (AMD EPYC).", "r²SCAN single point with band energies, 2 runs (12 atoms, 50 k-points): 6 s (bands at 50 k-points) and 9 s (bands at 14 k-points) on 4 vCPUs (AMD EPYC).", "r²SCAN+SOC single point with band energies (12 atoms, 50 k-points, with a search for the band edges over many further k-points): 10 s on 16 vCPUs (AMD EPYC).", "Together these used 4.5 vCPU-minutes."]}}